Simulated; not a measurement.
{"formula": "Cu2HgSiTeS3", "space_group": "Cm", "property": "surface energy and band edges", "of": {"face": "(1 1 0)", "terminations": ["Hg, with Te at 0.79 Å beneath it as cut", "S, with Cu at 0.73 Å beneath it as cut"]}, "method": {"name": "r²SCAN on a slab", "program": "dft"}, "notes": ["The cut breaks 5.9 Hg–S (2.55 to 2.68 Å), 3.0 Cu–S (2.33 Å) and 3.0 Cu–Te (2.58 Å) bonds per nm², for the two new faces together.", "The slab's two sides differ, so its energy and stress are their means, and any pair of numbers is in the order of the terminations.", "The slab is bare and stoichiometric. A learned potential (PET-OMat) chose its cut.", "The values leave out spin–orbit coupling.", "The remaining notes are on the crystal's structure and ground state.", "r²SCAN puts Cu's and Ag's filled d levels too high, so such a compound's gap is typically 0.6 to 1.1 eV too narrow, and can close."], "caution": "Some of these results are doubtful; see the notes after them.", "structure": {"cell": {"a": 8.026, "b": 7.975, "c": 6.559, "beta": 125.86}, "sites": [["Cu", "4b", 0, 0.2242, 0], ["Hg", "2a", 0.4974, 0, 0.4831], ["Si", "2a", 0.9566, 0, 0.454], ["Te", "2a", 0.341, 0, 0.7563], ["S", "2a", 0.8876, 0, 0.7272], ["S", "4b", 0.348, 0.2834, 0.2122]], "relaxed_in": "r²SCAN", "starting_structure": "a calculated one from the Open Quantum Materials Database", "slab": {"atoms": 32, "thickness_A": 20.2, "surface_cell": {"a": 5.66, "b": 6.56, "gamma": 114.6}}}, "values": {"mean_surface_energy_J_per_m2": null, "ionisation_energy_eV": null, "electron_affinity_eV": null}, "ground_state": {"method": "r²SCAN", "program": "dft", "energy_above_hull_meV_per_atom": 91, "magnetic_order": "none"}, "notes_on_the_results": {"notes": ["As cut, the slab has an electric field inside, from a polar cut or from charge that passes between its sides, and it wasn't relaxed. Another termination of this face needn't have one. Such a field tilts a slab's levels, and makes its energy depend on its thickness. So its figures are unreliable, and none is given as a value."], "on_the_method": {"known_error": "None applies, since it gives no value."}}, "run_times": {"this_property": ["The learned potential PET-OMat, first guess at the structure, which DFT may not use (8 atoms): 11 s on 4 vCPUs (AMD EPYC).", "The learned potential PET-OMat, screening and relaxations of candidate slabs, 4 runs (at most 128 atoms): from 65 s (1 face) to 7.2 min (13 faces) on 16 vCPUs (AMD EPYC), summing to 12 min.", "r²SCAN single point, 25 runs: from 20 s (16 atoms, 105 k-points) to 5.9 min (80 atoms, 54 k-points, cell with vacuum) on 16 vCPUs (AMD EPYC), summing to 39 min.", "r²SCAN single point, 5 runs: from 18 s to 32 s (both of those: 8 atoms, 175 k-points) on 4 vCPUs (AMD EPYC), summing to 2.2 min.", "r²SCAN relaxation in a fixed cell, 7 runs (cell with vacuum): from 36 s (24 atoms, 16 k-points, 7 steps) to 6.7 min (80 atoms, 24 k-points, 7 steps) on 16 vCPUs (AMD EPYC), summing to 14 min.", "r²SCAN single point with band energies, 2 runs (cell with vacuum): 71 s (40 atoms, 25 k-points, bands at 20 k-points) and 1.7 min (64 atoms, 15 k-points, bands at 17 k-points) on 16 vCPUs (AMD EPYC).", "r²SCAN single point with band energies, 2 runs (8 atoms, bands at 1 k-point): 12 s (80 k-points) and 15 s (5×5×5 k-mesh) on 4 vCPUs (AMD EPYC).", "HSE06 single point with band energies (8 atoms, 80 k-points, bands at 2 k-points): 18 s on 16 vCPUs (AMD EPYC).", "HSE06 single point, 3 runs (cell with vacuum): from 69 s (24 atoms, 9 k-points) to 5.1 min (48 atoms, 8 k-points) on 16 vCPUs (AMD EPYC), summing to 8.9 min.", "Together these used 21 vCPU-hours.", "These runs were for 6 cuts of its faces together."]}}